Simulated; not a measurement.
{"formula": "Y4Fe2Ga5", "space_group": "P2/m", "property": "electric field gradients and quadrupole couplings", "method": {"name": "r²SCAN", "program": "dft", "known_error": "In our tests on 74 crystals, none a known magnet or with a U, 83 quadrupole couplings lay typically 10% from the measured ones, but small ones can be far off, and in four salts with nearly degenerate d orbitals Fe's Mössbauer splittings were mostly 1.6 to 3 times too large."}, "notes": ["The gradients are for atoms at rest. Vzz is the tensor's principal value of largest size. A coupling is the size of eQVzz/h, for the isotope's tabulated quadrupole moment Q (Stone, IAEA, INDC(NDS)-0833, 2021). A site's number counts its element's sites in the structure's order.", "The gradients are those of the magnetic state, whose order, uneven filling of the orbitals or slight distortion can give a site a gradient or an asymmetry that the structure's symmetry forbids. Where it makes a site's atoms differ, the largest is given. An NQR line leaves out the hyperfine field of that order, which would split it.", "The remaining notes are on the crystal's structure and ground state.", "r²SCAN puts the magnetic metals Cr, Fe and Co too low in energy beside many of their compounds, so one that has been made can seem unstable, most of all where that element is among its competing phases.", "r²SCAN can give a metal moments that are too large, or that the real one lacks, and can choose the wrong order."], "caution": "Some of these results are doubtful; see the notes after them.", "values": {"sites": {"Y1": {"Vzz_1e21_V_per_m2": 4.74, "asymmetry": 0.15}, "Y2": {"Vzz_1e21_V_per_m2": 2.76, "asymmetry": 0.1}, "Fe": {"Vzz_1e21_V_per_m2": 4.72, "asymmetry": 0.23}, "Ga1": {"Vzz_1e21_V_per_m2": 7.7, "asymmetry": 0.11, "Vzz_axis": "at 61° to its shortest bond (to Ga)", "isotope": "69Ga", "quadrupole_coupling_size_MHz": 31.8, "highest_NQR_line_MHz": 15.9}, "Ga2": {"Vzz_1e21_V_per_m2": 5.86, "asymmetry": 0.21, "Vzz_axis": "at 70° to its shortest bond (to Fe)", "isotope": "69Ga", "quadrupole_coupling_size_MHz": 24.2, "highest_NQR_line_MHz": 12.2}, "Ga3": {"Vzz_1e21_V_per_m2": 7.09, "asymmetry": 0.01, "Vzz_axis": "at 73° to its shortest bond (to Fe)", "isotope": "69Ga", "quadrupole_coupling_size_MHz": 29.3, "highest_NQR_line_MHz": 14.6}}}, "structure": {"cell": {"a": 6.839, "b": 4.286, "c": 7.958, "beta": 87.96}, "sites": [["Y", "2m", 0.2396, 0, 0.6229], ["Y", "2m", 0.2833, 0, 0.1458], ["Fe", "2n", 0.4457, 0.5, 0.3758], ["Ga", "1b", 0, 0.5, 0], ["Ga", "2n", 0.092, 0.5, 0.3608], ["Ga", "2n", 0.3655, 0.5, 0.8844]], "relaxed_in": "r²SCAN", "starting_structure": "a guess, made by putting other elements into a known structure and scaling its cell"}, "ground_state": {"method": "r²SCAN", "program": "dft", "energy_above_hull_meV_per_atom": 237, "magnetic_order": "antiferromagnetic"}, "notes_on_the_results": {"notes": ["By Löwdin's projections, Ga1's p orbital along the axis of Vzz holds 0.63 electrons, and the two across it 0.82 each on average; Ga2's p orbital along the axis of Vzz holds 0.75 electrons, and the two across it 0.89 each on average; Ga3's p orbital along the axis of Vzz holds 0.70 electrons, and the two across it 0.91 each on average. These counts move charge from anions to cations, so they compare only between sites with like neighbours, and to about 0.03 electron. In our tests such counts followed large changes of a gradient, but not always those of about 10%.", "At Y1, Y2 and Fe, a coarser mesh of k-points may change the gradient by up to a quarter, or by 0.04 × 10²¹ V/m² where it is small.", "The remaining notes are on the crystal's structure and ground state.", "The crystal's relaxation moved far from the starting structure."]}, "run_times": {"this_property": ["r²SCAN single point with electric field gradients, 2 runs (22 atoms, spin-polarised): 74 s (180 k-points) and 1.8 min (420 k-points) on 16 vCPUs (AMD EPYC).", "r²SCAN single point (22 atoms, 180 k-points, spin-polarised): 79 s on 16 vCPUs (AMD EPYC).", "Together these used 69 vCPU-minutes."]}}